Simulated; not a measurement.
{"formula": "Y2Au5Al8Si2", "space_group": "Cmmm", "property": "electric field gradients and quadrupole couplings", "method": {"name": "r²SCAN", "program": "dft", "known_error": "These runs use's own PAW data, which differ from the ground state's."}, "notes": ["The gradients are for atoms at rest. Vzz is the tensor's principal value of largest size. A coupling is the size of eQVzz/h, for the isotope's tabulated quadrupole moment Q (Stone, IAEA, INDC(NDS)-0833, 2021). A site's number counts its element's sites in the structure's order.", "Spin–orbit coupling is left out, which can move the gradients at and beside Au. In our tests it moved some heavy elements' by next to nothing, and Bi's in Bi₂Se₃ by over half."], "caution": "Some of these results are doubtful; see the notes after them.", "structure": {"cell": {"a": 4.201, "b": 36.169, "c": 4.185}, "sites": [["Y", "4i", 0, 0.2032, 0], ["Au", "2c", 0.5, 0, 0.5], ["Au", "4i", 0, 0.084, 0], ["Au", "4j", 0, 0.3324, 0.5], ["Al", "4i", 0, 0.3737, 0], ["Al", "4i", 0, 0.4576, 0], ["Al", "4j", 0, 0.0422, 0.5], ["Al", "4j", 0, 0.1267, 0.5], ["Si", "4j", 0, 0.2659, 0.5]], "relaxed_in": "r²SCAN", "starting_structure": "a guess, made by putting other elements into another crystal's structure, and relaxing or resizing it with learned potentials"}, "values": {"sites": {"Y": {"Vzz_1e21_V_per_m2": 2.29, "asymmetry": 0.41}, "Au1": {"Vzz_1e21_V_per_m2": -5.98, "asymmetry": 0.0, "Vzz_axis": "along b", "isotope": "197Au", "quadrupole_coupling_size_MHz": 79.1, "highest_NQR_line_MHz": 39.5}, "Au2": {"Vzz_1e21_V_per_m2": 4.23, "asymmetry": 0.09, "Vzz_axis": "along b", "isotope": "197Au", "quadrupole_coupling_size_MHz": 56.0, "highest_NQR_line_MHz": 28.0}, "Au3": {"Vzz_1e21_V_per_m2": -8.94, "asymmetry": 0.49, "Vzz_axis": "along b (towards a neighbouring Si)", "isotope": "197Au", "quadrupole_coupling_size_MHz": 118, "highest_NQR_line_MHz": 61.5}, "Al1": {"Vzz_1e21_V_per_m2": 0.49, "asymmetry": 0.7, "isotope": "27Al", "quadrupole_coupling_size_MHz": 1.75, "highest_NQR_line_MHz": 0.486}, "Al2": {"Vzz_1e21_V_per_m2": null}, "Al3": {"Vzz_1e21_V_per_m2": null}, "Al4": {"Vzz_1e21_V_per_m2": -0.31, "asymmetry": 0.37, "isotope": "27Al", "quadrupole_coupling_size_MHz": 1.09, "highest_NQR_line_MHz": 0.32}, "Si": {"Vzz_1e21_V_per_m2": 2.95, "asymmetry": 0.56}}}, "ground_state": {"method": "r²SCAN", "program": "dft", "energy_above_hull_meV_per_atom": 1, "magnetic_order": "none"}, "notes_on_the_results": {"notes": ["In 10²¹ V/m², Vzz comes out as −0.14 (asymmetry 0.97) at Al2 and +0.13 (asymmetry 1.00) at Al3. That isn't given as a value, since it changes much with the k-points.", "At Au1, a coarser mesh of k-points changes the gradient by 16%.", "At Au2, a coarser mesh of k-points changes the gradient by 23%.", "By Löwdin's projections in the DFT code, Au1's d orbitals hold 9.49 electrons, and dxy + dx²−y² − (dxz + dyz)/2 − dz² is +0.01, with z along the axis of Vzz; Au2's d orbitals hold 9.50 electrons, and dxy + dx²−y² − (dxz + dyz)/2 − dz² is 0.00, with z along the axis of Vzz; Au3's d orbitals hold 9.52 electrons, and dxy + dx²−y² − (dxz + dyz)/2 − dz² is +0.04, with z along the axis of Vzz. These counts move charge from anions to cations, so they compare only between sites with like neighbours, and to about 0.03 electron. A positive imbalance makes Vzz more positive, but uneven p orbitals, which aren't counted, often outweigh it.", "The gradient at Au1, Au2 and Au3 is less sure than the known error says. Those of linear gold(I) were 11 to 38% too small, and those of square-planar gold(III) up to 1.9 mm/s off, most of all where the measured one is near zero.", "At Y, Al1, Al4 and Si, a coarser mesh of k-points may change the gradient by up to a quarter, or by 0.04 × 10²¹ V/m² where it is small.", "Where the asymmetry is near 1, Vzz's sign and axis say little."]}, "run_times": {"this_property": ["r²SCAN single point with electric field gradients (17 atoms, 675 k-points): 3.8 min on 4 vCPUs (Intel Xeon).", "r²SCAN single point with electric field gradients on a coarser k-mesh as a check (17 atoms, 288 k-points): 22 s on 4 vCPUs (AMD EPYC).", "r²SCAN single point (17 atoms, 288 k-points): 15 s on 16 vCPUs (AMD EPYC).", "Together these used 21 vCPU-minutes."]}}